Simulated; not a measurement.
{"formula": "Rh3Ir2Pt4", "space_group": "C2/m", "property": "optical response and colour of a metal", "method": {"name": "r²SCAN", "program": "dft", "known_error": "In our tests on 21 metals, its reflectance near 633 nm missed the measured one by 4 percentage points in the median, but by 19 to 28 in copper, TiN and AuAl₂, and in an earlier test by 38 in VN."}, "notes": ["The spectrum is that of independent particles, without local fields or spin–orbit coupling. The free electrons' damping isn't calculated, but taken as 0.1 eV. The transitions between bands are smeared by 0.1 eV, and their lifetimes, which would smooth peaks and dips, are left out.", "A reflectance is a flat surface's at normal incidence, and the colour is that of its mirror reflection in daylight. They and ε are means over polarisations. The film is free-standing and has that mean ε, and the sunlight is AM1.5G. The sphere is far smaller than the wavelength, and a value for a range is a mean over photon energy.", "The lowest plasmon is taken as the first energy at which ε₁ rises through zero with an ε₂ under 2, or under 5 if that zero is sharp."], "values": {"unscreened_plasma_energy_of_free_electrons_eV": 6.51, "least_unscreened_plasma_energy_over_polarisations_eV": 5.83, "polarisation_of_plasmon_and_onset": "in the direction in which the crystal conducts best", "lowest_plasmon_eV": null, "interband_onset_eV": null, "reflectance_percent": {"450 nm": 75, "550 nm": 79, "633 nm": 79, "650 nm": 79}, "permittivity_at_633_nm": {"ε1": -29, "ε2": 31}, "interband_ε2": {"0.5 eV": 213, "0.75 eV": 96, "1 eV": 64, "1.25 eV": 47, "1.5 eV": 39, "2 eV": 29, "3 eV": 14, "5 eV": 4.2}, "plasmonic_quality_−ε1/ε2_at_633_nm": 0.96, "colour_CIELAB": {"L*": 91, "a*": -1, "b*": 3, "C*": 3}, "sunlight_absorbed_by_an_opaque_piece_percent": 18, "daylight_through_a_10_nm_film_percent": 11, "width_of_hyperbolic_range_eV": 0.0, "absorption_of_a_small_sphere_in_water_um2_per_um3": {"400 to 700 nm": 7.6, "700 to 1350 nm": 1.6}, "mean_interband_ε2_from_800_to_2500_nm": 78}, "structure": {"cell": {"a": 11.603, "b": 3.866, "c": 6.137, "beta": 108.31}, "sites": [["Rh", "2a", 0, 0, 0], ["Rh", "4i", 0.1126, 0, 0.676], ["Ir", "4i", 0.3325, 0, 0.0032], ["Pt", "4i", 0.2223, 0, 0.3281], ["Pt", "4i", 0.4472, 0, 0.6718]], "relaxed_in": "r²SCAN", "starting_structure": "a calculated one from the Alexandria database"}, "ground_state": {"method": "r²SCAN", "program": "dft", "energy_above_hull_meV_per_atom": 38, "magnetic_order": "none"}, "notes_on_the_results": {"notes": ["The free electrons' plasma energy is 6.51 eV (7.0 at 12° from a, 6.6 along b and 5.8 at 30° from c). The plasmon is given for light polarised in the direction in which the crystal conducts best. That polarisation's ε₁ first rises through zero at 7.94 eV, but with an ε₂ of 3.3 that is too damped to count as a plasmon. With such a loss a zero counts only if its width is under a fifth of its energy, and this one's width is more than that energy. That polarisation has no plasmon up to 24 eV.", "For light polarised in the direction in which the crystal conducts best, the ε₂ of the transitions between bands is already over 1 at 0.3 eV, the lowest energy that is looked at, so no onset is given.", "The absorption of a small sphere of it in water has no strong, clear peak between 0.5 and 5 eV, but rises to 102 μm² per μm³ by 5 eV. The sphere's plasmon needs ε₁ near −3.5 and a small ε₂.", "From 7.44 eV to 8 eV, the highest that is looked at, ε₁ is negative for one polarisation and positive for another. But to count as hyperbolic it has to be larger in size than ε₂ in both, and no such range is 0.05 eV wide. Within that stretch it comes nearest at 7.99 eV, where ε is −0.07 + 3.3i at 9° from c and 0.07 + 3.2i nearly perpendicular to the bc plane."]}, "run_times": {"this_property": ["r²SCAN single point with independent-particle optics (9 atoms, 525 k-points, 167 bands, k·p interpolation between the k-points): 67 s on 16 vCPUs (Intel Xeon)."]}}